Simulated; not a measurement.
{"formula": "AgAuBr3", "space_group": "P-1", "property": "relaxed structure and formation energy", "method": {"name": "r²SCAN+rVV10", "program": "our DFT code"}, "notes": ["A learned potential took the relaxation's first steps, and DFT finished it. No distortion of lower symmetry was looked for, except any that an order of spins or orbitals brings, so the crystal may be unstable against one.", "The values with spin–orbit coupling rest on a further run, with no atom moved and the spins started along c. All the others leave it out. In our tests on six compounds, our DFT code and VASP differed by 0.01 eV per atom on average in the coupling's effect on the formation energy.", "The hull is built from a list of measured and predicted phases of these elements, in the same method. Most of those were relaxed by a learned potential and then loosely by DFT, which in a few left the potential's cell as it was.", "In our tests the cohesive energies of 22 transition metals missed by 0.4 eV per atom on average, and a compound carries its elements' errors in proportion.", "The states at the Fermi level are averaged over about 0.1 eV.", "A label such as Br1 counts that element's sites, in the structure's order.", "The formation energy is relative to fcc Ag, fcc Au and solid Br₂.", "Our list of phases has no other structure of this formula, so none was compared.", "Without a U, r²SCAN+rVV10 can turn an insulating oxide or halide with moments into a metal.", "r²SCAN+rVV10 can give a metal moments that are too large, or that the real one lacks, and can choose the wrong order."], "caution": "Some of these results are doubtful; see the notes after them.", "structure": {"cell": {"a": 6.698, "b": 7.223, "c": 6.885, "alpha": 87.91, "beta": 66.19, "gamma": 64.76}, "sites": [["Ag", "2i", 0.1664, 0.4811, 0.1556], ["Au", "2i", 0.1804, 0.9816, 0.6757], ["Br", "2i", 0.0122, 0.7655, 0.5671], ["Br", "2i", 0.3062, 0.2374, 0.7649], ["Br", "2i", 0.37, 0.7128, 0.8835]], "relaxed_in": "r²SCAN+rVV10", "before_relaxation": {"source": "a calculated one from the Alexandria database", "space_group": "P-1", "cell": {"a": 6.705, "b": 7.378, "c": 7.41, "alpha": 85.09, "beta": 68.34, "gamma": 63.6}, "sites": [["Ag", "2i", 0.175, 0.4505, 0.122], ["Au", "2i", 0.174, 0.9804, 0.6767], ["Br", "2i", 0.0081, 0.7699, 0.5793], ["Br", "2i", 0.2869, 0.2378, 0.7594], ["Br", "2i", 0.37, 0.7048, 0.8855]]}}, "values": {"formation_energy_eV_per_atom": -0.214, "energy_above_hull_meV_per_atom": 78, "cohesive_energy_eV_per_atom": 2.5, "band_gap_eV": 0.0, "states_at_fermi_level_per_eV_per_atom": 0.24, "unenhanced_sommerfeld_coefficient_mJ_per_K2_per_mol_of_atoms": 0.56, "density_g_per_cm3": 6.65, "volume_Å3_per_atom": 27.19, "magnetic_order": "antiferromagnetic", "kind_of_order_is_decided_in_this_method": false, "net_moment_μB_per_formula_unit": 0.0, "formation_energy_with_spin_orbit_eV_per_atom": -0.204, "band_gap_with_spin_orbit_eV": 0.0, "states_at_fermi_level_with_spin_orbit_per_eV_per_atom": 0.23, "dimensions_of_bonding": 3, "is_polar": false, "nearest_neighbours_Å": {"Au–Br": 2.52, "Ag–Br": 2.71}, "neighbours": {"Ag": "6 Br at 2.71 to 3.09 Å [AgBr₆ octahedron, uneven bonds, angles 78 to 100°]", "Au": "5 Br (4 at 2.52 to 2.70 and 1 at 3.29 Å) [AuBr₄ square, angles 81 to 94°; 1 more Br at 3.49 Å]", "Br1": "2 Au at 2.56 and 2.70 Å and 2 Ag at 2.82 and 3.09 Å", "Br2": "2 Au at 2.52 and 3.29 Å and 2 Ag at 2.77 and 2.85 Å", "Br3": "1 Au at 2.57 Å and 2 Ag at 2.71 and 2.80 Å"}, "shortest_distances_of_other_pairs_Å": {"Ag–Au": 3.5, "Ag–Ag": 3.6, "Au–Au": 3.99}, "lowest_mixture_of_other_formulas": [{"formula": "AgAuBr4", "space_group": "C2/c", "share_of_atoms": 0.8, "formation_energy_eV_per_atom": -0.293, "structure_is_by_analogy": true}, {"formula": "AgBr", "space_group": "Fm-3m", "share_of_atoms": 0.133, "formation_energy_eV_per_atom": -0.436, "structure_is_from": "the Materials Project"}, {"formula": "Au", "share_of_atoms": 0.067}], "energy_above_that_mixture_meV_per_atom": 78}, "notes_on_the_results": {"notes": ["Through its 6 Br, Ag shares edges with 3 Ag and 1 Au, and corners with 8 Au. Through its 5 Br, Au shares edges with 1 Ag and 2 Au, and corners with 8 Ag.", "The magnetic order is undecided, since the lowest states are too close to rank with confidence.", "It has no gap, as the valence and conduction bands overlap, by at least 0.22 eV.", "With spin–orbit coupling it has no gap, as the valence and conduction bands overlap by at least 0.19 eV. Without it there is none, as they overlap by at least 0.22 eV. The two overlaps come from different k-points, so a change in them needn't all be the coupling's."], "on_the_method": {"known_error": "On compounds with a large volume per atom in our tests, it missed measured formation enthalpies by 0.06 eV per atom and volumes by 1.7% on average. Its competing phases and elements may have used any of our builds. Put on one zero, their energies agreed within 0.13 meV per atom in nine of ten, but about one magnetic run in fifty ended in another state."}}, "run_times": {"relaxation_and_ground_state": ["The learned potential PET-MAD, first guess at the structure, which DFT may not use (10 atoms): 10 s on 4 vCPUs (AMD EPYC).", "Our DFT code, r²SCAN+rVV10 single point, 20 runs: from 9 s (10 atoms, 80 k-points, spin-polarised, light settings) to 76 s (10 atoms, 392 k-points, spin-polarised) on 16 vCPUs (Intel Xeon), summing to 7.2 min.", "Our DFT code, r²SCAN+rVV10 relaxation, 2 runs (10 atoms, 150 k-points): 11 s (2 steps) and 44 s (9 steps) on 16 vCPUs (Intel Xeon).", "Our DFT code, r²SCAN+rVV10 single point with band energies, 3 runs (10 atoms, 392 k-points, spin-polarised): from 63 s (bands at 15 k-points) to 2.7 min (bands at 454 k-points) on 16 vCPUs (Intel Xeon), summing to 5.4 min.", "Our DFT code, r²SCAN+rVV10 single point with density of states (10 atoms, 80 k-points, 640-point k-mesh for the density of states, spin-polarised): 46 s on 16 vCPUs (Intel Xeon).", "Our DFT code, r²SCAN+rVV10+SOC single point with density of states (10 atoms, 80 k-points, 640-point k-mesh for the density of states): 3.2 min on 16 vCPUs (Intel Xeon).", "Our DFT code, r²SCAN+rVV10+SOC single point with band energies (10 atoms, 80 k-points, bands at 13 k-points): 1.7 min on 16 vCPUs (Intel Xeon).", "Together these used 5.1 vCPU-hours."]}}